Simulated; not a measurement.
{"formula": "Ba2GdRuO6", "space_group": "Fm-3m", "property": "magnetic ground state among collinear orders", "method": {"name": "r²SCAN", "program": "dft", "known_error": "On compounds whose moments are Gd's in our tests, it told rightly whether a magnet has a net moment or is an antiferromagnet in 74 of 88, and gave a net moment to 14 of the 68 antiferromagnets. Its competing phases and elements may have used any of our builds. Put on one zero, their energies agreed within 0.13 meV per atom in nine of ten, but about one magnetic run in fifty ended in another state."}, "notes": ["The moments are spins alone, and a site's is that within a sphere whose radius is about 0.4 of its atom's shortest bond. That holds only a third to three quarters of a 4d or 5d ion's spin."], "caution": "Some of these results are doubtful; see the notes after them.", "values": {"magnetic_order": "antiferromagnetic", "kind_of_order_is_decided_in_this_method": true, "net_moment_μB_per_formula_unit": 0.0, "site_moments_μB": {"Gd": [6.81, -6.81], "Ru": [1.57, -1.57], "O": [0.1, -0.1]}, "list_of_orders": [{"order": "the ground state's order (spins opposed in 2/3 of the Ru–Ru pairs at 5.95 Å and 2/3 of the Gd–Ru pairs at 4.21 Å)", "energy_meV_per_magnetic_atom": -44}, {"order": "spins opposed in half of the Ru–Ru pairs at 5.95 Å and half of the Gd–Ru pairs at 4.21 Å", "energy_meV_per_magnetic_atom": -34}, {"order": "spins opposed in 2/3 of the Ru–Ru pairs at 5.95 Å and 1/3 of the Gd–Ru pairs at 4.21 Å", "energy_meV_per_magnetic_atom": -33}, {"order": "Gd opposed to Ru (spins opposed in none of the Ru–Ru pairs at 5.95 Å and all of the Gd–Ru pairs at 4.21 Å)", "energy_meV_per_magnetic_atom": -32}, {"order": "parallel spins", "energy_meV_per_magnetic_atom": 0}]}, "structure": {"cell": {"a": 8.405}, "sites": [["Ba", "8c", 0.25, 0.25, 0.25], ["Gd", "4a", 0, 0, 0], ["Ru", "4b", 0.5, 0.5, 0.5], ["O", "24e", 0.2675, 0, 0]], "relaxed_in": "r²SCAN", "starting_structure": "a calculated one from the Materials Project"}, "ground_state": {"method": "r²SCAN", "program": "dft", "energy_above_hull_meV_per_atom": 0}, "notes_on_the_results": {"notes": ["By their coarse meshes of k-points, the list's energies can be several meV off.", "The crystal's relaxation began in space group C2/m with 10 atoms in the primitive cell, and ended within 0.03 Å of the higher symmetry of space group Fm-3m.", "Ru spins are opposed in 2/3 of the Ru–Ru pairs at 5.94 Å and in none at 8.41 Å. Gd spins are opposed in 2/3 of the Gd–Gd pairs at 5.94 Å and in none at 8.41 Å. The spins form alternating (110) layers, 3.0 Å apart.", "This is the lowest state found from nine collinear starts. The list's distances and energies, per Gd or Ru atom, are from rougher runs with fewer k-points, on the structure relaxed from parallel spins. With the two compared states relaxed and with the full k-points, this state lies 44 meV per Gd or Ru atom below parallel spins.", "Without a U, the gap in r²SCAN of a compound with moments on an open d shell can be several times too narrow.", "The ground state leaves out spin–orbit coupling, which is strong on Ru, and can change or remove the moments, and with them the order and any gap."]}}